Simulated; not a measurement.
{"formula": "Cs2NaCl3", "space_group": "Cmcm", "property": "band gap", "method": {"name": "HSE06, without phonons or spin–orbit coupling, but for the values that name the coupling", "program": "dft"}, "notes": ["Coordinates of k are in the reciprocal axes of the conventional cell."], "values": {"band_gap_eV": 6.23, "gap_type": "direct", "valence_top_at": "Γ", "conduction_bottom_at": "Γ", "least_direct_gap_eV": 6.23, "band_gap_with_spin_orbit_eV": 6.21}, "structure": {"cell": {"a": 4.316, "b": 23.849, "c": 7.836}, "sites": [["Cs", "4c", 0, 0.0045, 0.25], ["Cs", "4c", 0, 0.8301, 0.25], ["Na", "4c", 0, 0.6546, 0.25], ["Cl", "4c", 0, 0.2176, 0.25], ["Cl", "8f", 0, 0.4164, 0.0086]], "relaxed_in": "r²SCAN+rVV10", "starting_structure": "a calculated one from the Alexandria database"}, "ground_state": {"method": "r²SCAN+rVV10", "program": "dft", "energy_above_hull_meV_per_atom": 50, "band_gap_eV": 5.48, "magnetic_order": "none"}, "notes_on_the_results": {"notes": ["The valence bands are as high at the zone-boundary point k = (0, 1, 0), to within 0.01 eV.", "The gap with spin–orbit coupling is HSE06's, less the 0.02 eV that the coupling takes from the gap in r²SCAN on this structure."], "on_the_method": {"known_error": "In our tests on 19 halides to which it gave over 6 eV, HSE06 was 2 eV narrower than the measured gap on average."}}, "run_times": {"this_property": ["HSE06 single point with band energies (12 atoms, 36 k-points, bands at 4 k-points): 22 s on 16 vCPUs (Intel Xeon).", "r²SCAN single point, 2 runs (12 atoms): 11 s (36 k-points) and 33 s (135 k-points) on 4 vCPUs (Intel Xeon).", "r²SCAN single point with band energies (12 atoms, 36 k-points, bands at 55 k-points): 7 s on 16 vCPUs (Intel Xeon).", "r²SCAN single point with band energies (12 atoms, 36 k-points, bands at 9 k-points): 13 s on 4 vCPUs (Intel Xeon).", "r²SCAN+SOC single point with band energies (12 atoms, 36 k-points, with a search for the band edges over many further k-points): 22 s on 16 vCPUs (Intel Xeon).", "Together these used 17 vCPU-minutes.", "Of these, the runs added for a study of the band edges with spin–orbit coupling (methods run: r²SCAN, r²SCAN+SOC) used 12 vCPU-minutes.", "A calculation may also rest on runs that weren't added for it."]}}